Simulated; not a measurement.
{"formula": "Na2ScCrF8", "space_group": "Cmmm", "property": "band gap", "method": {"name": "HSE06, without phonons or spin–orbit coupling", "program": "dft", "known_error": "In our tests on 44 magnetic insulators of 3d metals, HSE06 missed the measured gap, mostly an edge of absorption, by 0.7 eV on average, and was usually too wide."}, "notes": ["The least direct gap is taken within one spin.", "HSE06's band edges were sought on its k-mesh, at points where the ground state's bands lie at or near their edges, and where its own levels pointed to a narrower gap. So a place that symmetry doesn't fix is usually taken from those bands, and is only rough.", "Excitations within a partly filled d shell can absorb light far below this gap.", "Coordinates of k are in the reciprocal axes of the conventional cell.", "The remaining notes are on the crystal's structure and ground state.", "r²SCAN+U can choose the wrong magnetic order, or give one to a crystal that really has none."], "caution": "The crystal's structure or ground state is in some doubt; see the notes after the results.", "structure": {"cell": {"a": 6.931, "b": 7.161, "c": 6.332}, "sites": [["Na", "4k", 0, 0, 0.2572], ["Sc", "2b", 0.5, 0, 0], ["Cr", "2c", 0.5, 0, 0.5], ["F", "4g", 0.2179, 0, 0], ["F", "4h", 0.23, 0, 0.5], ["F", "8n", 0, 0.3247, 0.2624]], "relaxed_in": "r²SCAN+U (U = 1 eV on Cr)", "starting_structure": "a calculated one from the Alexandria database"}, "values": {"band_gap_eV": 5.39, "gap_type": "indirect, but nearly direct", "valence_top_at": "zone-boundary point k = (0, 1, 0.5)", "conduction_bottom_at": "near k = (0, 0.5, 0.5)", "least_direct_gap_eV": 5.42, "least_direct_gap_at": "zone-boundary point k = (0, 1, 0.5)", "sizes_of_the_largest_moments_within_atomic_spheres_μB": {"Cr": 2.4}}, "ground_state": {"method": "r²SCAN+U", "program": "dft", "energy_above_hull_meV_per_atom": 41, "band_gap_eV": 3.6, "magnetic_order": "ferromagnetic", "kind_of_order_is_decided_in_this_method": false}, "notes_on_the_results": {"notes": ["Both edges belong to the majority spin.", "The remaining notes are on the crystal's structure and ground state.", "The magnetic order is undecided, since the lowest states are too close to rank with confidence."]}, "run_times": {"this_property": ["HSE06 single point with band energies (12 atoms, 32 k-points, bands at 2 k-points, spin-polarised): 20 s on 16 vCPUs (Intel Xeon)."]}}